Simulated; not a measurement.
{"material": "amorphous Al₄₀Mg₃₁Si₂₉ oxide", "nominal_atomic_percent": {"Al": 16.06, "Mg": 12.45, "O": 59.84, "Si": 11.65}, "how_its_cells_were_made": "The learned potential PET-MAD-S 1.6 cooled 6 melts of about 100 atoms (starting temperature 3600 to 4200 K) at 80 to 91 K/ps, with its pressure corrected to DFT's, to 45% of their starting temperature, and then to 300 K in a few ps. VASP, in r²SCAN+rVV10 without spin, then relaxed each glass's atoms and volume at 0 K. Springs kept the hot anions from pairing. So fast a quench leaves more disorder than a real glass has, and the composition may really crystallise or unmix.", "cell": "Number 1 of 6. One cell's values scatter about the glass's.", "atoms_in_the_cell": {"Al": 16, "Mg": 12, "O": 60, "Si": 12}, "structure": {"method": "A learned potential's quench, last relaxed in r²SCAN+rVV10 by our DFT code.", "cubic_cell_side_angstrom": 10.367, "positions_angstrom": {"Al": [[0.5, 6.0, 6.5], [1.55, 2.11, 3.7], [4.43, 5.59, 2.94], [4.78, 3.24, 1.72], [8.76, 2.81, 1.18], [5.36, 5.83, 10.18], [9.34, 7.99, 4.72], [3.88, 6.89, 7.44], [7.77, 0.83, 6.24], [9.21, 6.28, 1.81], [10.31, 9.45, 6.51], [0.13, 8.15, 0.02], [4.47, 3.98, 7.88], [0.73, 4.01, 1.13], [4.05, 3.29, 4.89], [5.02, 0.51, 5.52]], "Mg": [[6.75, 4.13, 5.95], [0.38, 1.11, 9.56], [2.1, 1.72, 7.0], [2.75, 9.13, 10.1], [4.0, 0.33, 2.55], [6.4, 0.66, 0.54], [7.11, 7.88, 3.15], [5.43, 9.84, 8.32], [10.04, 4.02, 4.27], [8.47, 6.07, 8.9], [6.68, 1.92, 3.37], [3.72, 8.14, 4.15]], "O": [[0.27, 2.08, 7.78], [8.1, 4.28, 4.3], [7.46, 6.1, 2.27], [9.92, 10.2, 2.53], [1.17, 9.17, 1.0], [1.55, 8.35, 3.47], [6.57, 3.62, 2.28], [6.53, 9.27, 1.75], [10.28, 1.87, 4.37], [6.28, 0.11, 6.67], [9.84, 9.74, 4.86], [1.47, 4.78, 10.06], [7.79, 0.65, 4.5], [3.62, 8.62, 8.34], [4.46, 4.37, 6.2], [7.49, 5.68, 6.93], [8.75, 3.85, 8.58], [2.27, 0.68, 9.55], [10.21, 7.7, 6.27], [6.09, 3.3, 8.12], [1.44, 9.94, 7.12], [10.28, 6.01, 8.23], [4.84, 0.81, 9.6], [5.49, 7.48, 6.88], [3.08, 8.01, 6.03], [1.16, 3.55, 2.81], [10.26, 4.25, 6.31], [9.17, 7.61, 3.08], [3.96, 3.79, 3.23], [10.36, 2.44, 0.51], [8.25, 2.5, 6.52], [7.46, 2.46, 10.34], [0.58, 5.99, 4.63], [2.97, 6.31, 3.61], [3.88, 9.23, 1.29], [9.79, 9.45, 9.39], [8.44, 1.74, 2.5], [5.41, 7.54, 0.01], [7.89, 7.9, 8.0], [5.34, 1.53, 2.0], [7.14, 10.02, 9.35], [5.07, 7.4, 2.74], [5.8, 5.36, 4.12], [4.54, 9.88, 4.21], [2.04, 0.56, 2.91], [4.42, 5.59, 8.67], [3.72, 0.31, 6.73], [2.19, 6.0, 7.5], [4.68, 5.07, 1.23], [8.86, 10.19, 7.25], [1.57, 7.44, 9.63], [6.93, 5.08, 9.82], [5.45, 2.16, 4.99], [9.34, 4.47, 1.51], [3.35, 2.68, 8.28], [7.61, 7.82, 5.24], [0.73, 6.2, 1.99], [9.18, 7.05, 0.21], [2.55, 2.37, 5.14], [3.54, 2.72, 0.54]], "Si": [[5.24, 8.36, 1.39], [2.92, 9.3, 6.99], [1.06, 9.65, 2.53], [7.24, 3.6, 9.2], [1.35, 5.96, 8.99], [9.23, 0.78, 3.69], [9.54, 3.16, 7.29], [7.06, 7.2, 6.67], [3.52, 1.73, 9.65], [7.06, 4.85, 3.21], [8.36, 9.36, 8.61], [1.41, 6.65, 3.37]]}}, "density": {"method": "The volume that VASP's r²SCAN+rVV10 gave after the learned potential's quench.", "known_error": "It was 4% from the measured density (root mean square) in 45 oxide glasses and dense films.", "g_per_cm3": 3.01}, "thermal_conductivity": {"method": "Calculated by the harmonic theory of Allen and Feldman, in r²SCAN+rVV10 without spin, by our plane-wave PAW DFT code. That relaxed the cell's atoms again at its volume, to 0.003 eV/Å, and found its force constants by perturbation theory, at 500 eV and Γ. They were interpolated to 4×4×4 wavevectors, with the long-ranged forces of the Born charges. A mode's diffusivity sums its couplings to the others by the heat flux, and we gave that sum's delta function a Gaussian's standard deviation of 1.5 meV, which is four spacings of the lower half of the modes. The modes have Bose–Einstein statistics, and the structure is frozen at every temperature. Anharmonicity, the long free paths of sound waves, any electrons' heat and a film's interfaces are left out.", "known_error": "It usually reads low, and it failed its check on films. For about 55 bulk oxide glasses at room temperature, it gave a median 0.8 of the measured value, and 0.65 to 1.1 for eight in ten. About a quarter of those were measured as diffusivities, which we multiplied by our own heat capacities. For 19 oxide and nitride films the median was 0.8 too, but that range was 0.5 to 1.6, and it predicted the changes between one laboratory's films no better than assuming none. In–Zn and In–Ga–Zn oxides read 0.45 to 0.75, and no oxide of Hf or Zr could be checked. Other temperatures are nearly unchecked, and the cold values can be much lower still, as Si₃N₄'s was at 100 K.", "at_300_k_w_per_m_k": 1.27, "along_x_y_and_z_at_300_k_w_per_m_k": [1.28, 1.24, 1.29], "by_temperature_w_per_m_k": {"100 K": 0.544, "150 K": 0.823, "200 K": 1.02, "250 K": 1.17, "300 K": 1.27, "400 K": 1.41, "500 K": 1.49, "600 K": 1.53}}, "dielectric_response": {"method": "Perturbation theory in r²SCAN+rVV10 by our DFT code, on a shifted 2×2×2 mesh, with the ions' part from the harmonic modes at Γ. One soft mode can dominate that part in a cell.", "known_error": "These weren't themselves checked against measurements. In 356 oxide cells both constants were a median 2% above those of a method in VASP, whose static constant erred by about 25% against measured oxides. That one was 1.6 to 1.8 times too high for five of nine films with much La or Zr, and only 0.4 to 0.6 of the four highest measured constants, those of Nb₂O₅, SrTa₂O₆, LaLuO₃ and a bismuth borate.", "electronic_dielectric_constant": 2.7, "static_dielectric_constant": 7.75, "mean_born_charges_e": {"Al": 2.72, "Mg": 2.08, "O": -1.76, "Si": 3.09}}, "run_times": ["r²SCAN+rVV10 relaxation, perturbation theory with a field and Allen–Feldman sums in our DFT code (100 atoms): 382 s on 16 vCPUs (AMD EPYC)."]}